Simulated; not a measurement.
{"formula": "LiBNH5", "space_group": "Pbca", "property": "Bader charges", "method": {"name": "r²SCAN+rVV10, with Bader's analysis of the density", "program": "our DFT code", "known_error": "In our tests on over 100 crystals, our DFT code's and VASP's mean charges of an element differed by 0.01 e in the median, and by about 0.3 e at most, in perchlorates, where our DFT code's match a calculation with all the electrons."}, "notes": ["Sites are numbered by element in the order of the structure's list, and are given only where an element's atoms differ by 0.05 e or more.", "A Bader charge is not an oxidation state: in a salt it's usually smaller, and in an alloy it also counts how the atoms share the space.", "Our own script averages the atoms' charges, and gives any maximum of the density on a bond between two like atoms of a non-metal or metalloid to those atoms.", "The remaining notes are on the crystal's structure and ground state.", "The gap in r²SCAN+rVV10 is typically 20 to 30% too narrow, by our tests."], "structure": {"cell": {"a": 5.075, "b": 6.856, "c": 13.385}, "sites": [["Li", "8c", 0.0732, 0.0516, 0.1745], ["B", "8c", 0.0441, 0.5986, 0.8503], ["N", "8c", 0.2056, 0.0667, 0.913], ["H", "8c", 0.0412, 0.561, 0.1778], ["H", "8c", 0.0977, 0.6927, 0.7749], ["H", "8c", 0.1295, 0.1962, 0.936], ["H", "8c", 0.141, 0.1832, 0.6072], ["H", "8c", 0.2576, 0.0079, 0.4771]], "relaxed_in": "r²SCAN+rVV10", "starting_structure": "a calculated one from the Materials Project"}, "values": {"mean_charges_e": {"Li": 0.9, "B": 1.94, "N": -1.51, "H": -0.27}, "charges_of_unlike_sites_e": {"H1": -0.69, "H2": -0.68, "H3": 0.36, "H4": -0.69, "H5": 0.36}, "mean_basin_volumes_Å3": {"Li": 3.5, "B": 2.9, "N": 15.9, "H": 7.2}}, "ground_state": {"method": "r²SCAN+rVV10", "program": "our DFT code", "energy_above_hull_meV_per_atom": 35, "magnetic_order": "none"}, "run_times": {"this_property": ["Our DFT code, r²SCAN+rVV10 single point with Bader charges (64 atoms, 80 k-points): 22 s on 16 vCPUs (AMD EPYC)."]}}